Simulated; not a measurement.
{"material": "amorphous Sn₇₁Ga₂₉ oxide", "nominal_atomic_percent": {"Ga": 10.16, "O": 64.97, "Sn": 24.87}, "how_its_cells_were_made": "The learned potential PET-MAD-S 1.6 cooled 6 melts of about 99 atoms (starting temperature 3200 to 3700 K) at 71 to 730 K/ps, with its pressure corrected to DFT's, to 45% of their starting temperature, and then to 300 K in a few ps. VASP, in r²SCAN+rVV10 without spin, then relaxed each glass's atoms and volume at 0 K. Springs kept the hot anions from pairing. So fast a quench leaves more disorder than a real glass has, and the composition may really crystallise or unmix.", "cell": "Number 5 of 6. One cell's values scatter about the glass's.", "atoms_in_the_cell": {"Ga": 10, "O": 65, "Sn": 25}, "structure": {"method": "A learned potential's quench, last relaxed in r²SCAN+rVV10 by our DFT code.", "cubic_cell_side_angstrom": 10.805, "positions_angstrom": {"Ga": [[5.43, 5.39, 9.91], [8.18, 1.32, 8.56], [0.04, 10.36, 9.56], [9.15, 4.34, 5.81], [8.65, 4.75, 9.26], [10.27, 9.62, 4.55], [8.43, 0.97, 5.41], [5.18, 2.96, 8.27], [4.85, 7.28, 3.03], [6.99, 9.87, 3.49]], "O": [[10.14, 9.59, 0.32], [8.78, 8.75, 3.86], [8.16, 0.11, 6.99], [6.55, 1.91, 8.12], [1.58, 7.05, 6.83], [4.56, 0.06, 6.09], [8.81, 8.69, 9.0], [0.08, 4.09, 6.59], [6.1, 8.86, 0.05], [7.93, 0.52, 10.25], [1.27, 1.85, 2.71], [1.99, 0.0, 8.08], [2.88, 5.02, 6.14], [8.72, 7.51, 0.64], [5.84, 1.53, 1.18], [10.01, 0.65, 4.54], [9.97, 3.47, 4.07], [10.33, 5.66, 9.5], [8.12, 2.73, 5.74], [2.39, 5.12, 8.78], [5.65, 5.24, 1.06], [4.01, 10.43, 10.16], [1.4, 7.04, 3.83], [5.02, 3.55, 10.06], [7.22, 5.9, 9.8], [3.3, 7.67, 2.02], [4.91, 3.09, 3.17], [6.75, 9.29, 5.24], [3.96, 5.63, 3.4], [1.89, 9.88, 5.38], [0.48, 9.5, 3.0], [3.4, 1.79, 0.72], [1.69, 4.35, 3.96], [2.87, 2.21, 4.93], [0.9, 1.64, 6.38], [7.9, 10.28, 1.87], [10.22, 9.01, 6.33], [8.58, 4.25, 0.38], [7.41, 5.03, 4.75], [10.12, 0.77, 8.48], [9.92, 6.0, 5.18], [5.32, 9.68, 2.69], [3.56, 2.07, 8.03], [1.26, 0.35, 10.68], [9.16, 3.0, 8.8], [5.42, 3.7, 5.68], [5.2, 4.84, 7.99], [9.79, 1.72, 1.44], [8.92, 5.69, 2.58], [0.73, 8.69, 9.05], [0.57, 4.51, 1.44], [5.02, 6.85, 6.41], [1.29, 2.84, 9.59], [2.69, 10.4, 2.2], [6.18, 9.01, 7.84], [8.17, 4.89, 7.4], [7.13, 0.94, 4.06], [7.69, 3.1, 2.48], [4.38, 6.87, 9.47], [3.49, 8.56, 7.68], [7.76, 7.17, 6.17], [3.02, 4.66, 0.89], [6.68, 7.12, 2.83], [4.03, 8.25, 4.49], [1.24, 6.77, 0.46]], "Sn": [[10.43, 7.53, 10.32], [2.16, 5.9, 2.27], [7.81, 1.39, 1.32], [3.43, 6.3, 7.64], [1.36, 8.99, 7.16], [1.06, 5.71, 5.43], [8.33, 6.84, 4.16], [7.54, 5.92, 1.11], [0.13, 2.59, 7.98], [4.87, 8.8, 9.32], [6.49, 5.5, 6.55], [9.67, 3.78, 2.1], [2.4, 8.88, 3.5], [5.0, 8.95, 6.11], [4.46, 0.02, 1.34], [8.15, 8.91, 7.07], [8.02, 9.34, 0.03], [1.35, 4.83, 10.38], [4.63, 3.37, 1.19], [2.86, 0.88, 6.42], [3.71, 4.03, 4.6], [0.61, 0.3, 1.76], [0.78, 2.39, 4.49], [2.74, 1.26, 9.69], [6.71, 2.99, 4.24]]}}, "density": {"method": "The volume that VASP's r²SCAN+rVV10 gave after the learned potential's quench.", "known_error": "It was 4% from the measured density (root mean square) in 45 oxide glasses and dense films.", "g_per_cm3": 6.19}, "thermal_conductivity": {"method": "Calculated by the harmonic theory of Allen and Feldman, in r²SCAN+rVV10 without spin, by our plane-wave PAW DFT code. That relaxed the cell's atoms again at its volume, to 0.003 eV/Å, and found its force constants by perturbation theory, at 500 eV and Γ. They were interpolated to 4×4×4 wavevectors, with the long-ranged forces of the Born charges. A mode's diffusivity sums its couplings to the others by the heat flux, and we gave that sum's delta function a Gaussian's standard deviation of 1.1 meV, which is four spacings of the lower half of the modes. The modes have Bose–Einstein statistics, and the structure is frozen at every temperature. Anharmonicity, the long free paths of sound waves, any electrons' heat and a film's interfaces are left out.", "known_error": "It usually reads low, and it failed its check on films. For about 55 bulk oxide glasses at room temperature, it gave a median 0.8 of the measured value, and 0.65 to 1.1 for eight in ten. About a quarter of those were measured as diffusivities, which we multiplied by our own heat capacities. For 19 oxide and nitride films the median was 0.8 too, but that range was 0.5 to 1.6, and it predicted the changes between one laboratory's films no better than assuming none. In–Zn and In–Ga–Zn oxides read 0.45 to 0.75, and no oxide of Hf or Zr could be checked. Other temperatures are nearly unchecked, and the cold values can be much lower still, as Si₃N₄'s was at 100 K.", "at_300_k_w_per_m_k": 0.855, "along_x_y_and_z_at_300_k_w_per_m_k": [0.862, 0.861, 0.842], "by_temperature_w_per_m_k": {"100 K": 0.465, "150 K": 0.62, "200 K": 0.727, "250 K": 0.802, "300 K": 0.855, "400 K": 0.92, "500 K": 0.956, "600 K": 0.978}}, "dielectric_response": {"method": "Perturbation theory in r²SCAN+rVV10 by our DFT code, on a shifted 2×2×2 mesh, with the ions' part from the harmonic modes at Γ. One soft mode can dominate that part in a cell.", "known_error": "These weren't themselves checked against measurements. In 356 oxide cells both constants were a median 2% above those of a method in VASP, whose static constant erred by about 25% against measured oxides. That one was 1.6 to 1.8 times too high for five of nine films with much La or Zr, and only 0.4 to 0.6 of the four highest measured constants, those of Nb₂O₅, SrTa₂O₆, LaLuO₃ and a bismuth borate.", "electronic_dielectric_constant": 4.13, "static_dielectric_constant": 16.6, "mean_born_charges_e": {"Ga": 3.06, "O": -2.06, "Sn": 4.13}}, "notes_on_the_results": {"remarks": ["1 of the 6 melts showed Bragg peaks at first, and ended amorphous only when cooled again, faster."]}, "run_times": ["r²SCAN+rVV10 relaxation, perturbation theory with a field and Allen–Feldman sums in our DFT code (100 atoms): 726 s on 16 vCPUs (Intel Xeon)."]}